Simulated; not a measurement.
{"formula": "CaAu2Ga", "space_group": "R-3m", "property": "plasma frequency and Fermi velocity", "method": {"name": "r²SCAN", "program": "The DFT code and BoltzTraP2 26.3.1", "known_error": "In our tests on 28 metals, its plasma frequencies missed the measured ones by 13% in the median and were mostly too high, most of all in the magnets Fe and FeSn, at 1.7 and 2.6 times the measured."}, "notes": ["BoltzTraP2 interpolated the bands from 264 irreducible k-points. The sums over the Fermi surface are at 300 K, without spin–orbit coupling. The plasma frequency is Drude's, unscreened. All electrons are taken to have one mean free path λ, which isn't calculated. Correlations that make electrons heavier are left out."], "caution": "The crystal's structure or ground state is in some doubt; see the notes after the results.", "structure": {"cell": {"a": 4.491, "c": 14.75}, "sites": [["Ca", "3a", 0, 0, 0], ["Au", "6c", 0, 0, 0.2115], ["Ga", "3b", 0, 0, 0.5]], "relaxed_in": "r²SCAN", "starting_structure": "a calculated one from the Alexandria database"}, "values": {"plasma_frequency_eV": 6.83, "rms_fermi_velocity_1e5_m_per_s": 10.1, "resistivity_times_mean_free_path_1e-16_ohm_m2": 11.1, "lowest_plasma_frequency_eV": 4.51, "highest_plasma_frequency_eV": 7.73, "resistivity_times_mean_free_path_along_best_axis_1e-16_ohm_m2": 9.08, "resistivity_times_mean_free_path_along_worst_axis_1e-16_ohm_m2": 20.2}, "ground_state": {"method": "r²SCAN", "program": "dft", "energy_above_hull_meV_per_atom": 91, "magnetic_order": "none"}, "notes_on_the_results": {"notes": ["The plasma frequency is 7.73 eV in the ab plane and 4.51 along c, with a root mean square of 6.83. On their own k-mesh, these sums have 0.38 states per eV and atom at the Fermi level.", "The resistivity times λ is 9.08 × 10⁻¹⁶ Ω m² in the ab plane and 20.2 along c, with a harmonic mean of 11.1.", "The remaining notes are on the crystal's structure and ground state.", "The crystal lies 91 meV per atom above another structure of this formula, one from OQMD in space group Pnma."]}, "run_times": {"this_property": ["r²SCAN single point with band energies, 3 runs (4 atoms, 675 k-points): from 15 s (bands at 111 k-points) to 35 s (bands at 320 k-points) on 4 vCPUs (Intel Xeon), summing to 72 s.", "BoltzTraP2, band interpolation and Boltzmann transport, 2 runs (4 atoms, 3 bands): 13 s (264 irreducible k-points) and 14 s (111 irreducible k-points) on 4 vCPUs (Intel Xeon).", "Together these used 6.6 vCPU-minutes."]}}